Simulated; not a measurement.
{"formula": "C34H26", "space_group": "P-1", "property": "Bader charges", "method": {"name": "r²SCAN+rVV10, with Bader's analysis of the density", "program": "our DFT code", "known_error": "In our tests on over 100 crystals, our DFT code's and VASP's mean charges of an element differed by 0.01 e in the median, and by about 0.3 e at most, in perchlorates, where our DFT code's match a calculation with all the electrons."}, "notes": ["A Bader charge is not an oxidation state: in a salt it's usually smaller, and in an alloy it also counts how the atoms share the space.", "Our own script averages the atoms' charges, and gives any maximum of the density on a bond between two like atoms of a non-metal or metalloid to those atoms.", "The remaining notes are on the crystal's structure and ground state.", "In a crystal of molecules, the gap in r²SCAN+rVV10 was typically 35 to 45% narrower than by G₀W₀ in our tests."], "values": {"mean_charges_e": {"C": -0.04, "H": 0.05}, "mean_basin_volumes_Å3": {"C": 11.2, "H": 6.6}}, "structure": {"cell": {"a": 7.154, "b": 9.165, "c": 10.127, "alpha": 70.12, "beta": 74.14, "gamma": 74.15}, "sites": [["C", "2i", 0.0117, 0.5107, 0.3244], ["C", "2i", 0.0513, 0.2179, 0.2821], ["C", "2i", 0.0371, 0.1423, 0.9938], ["C", "2i", 0.1148, 0.6631, 0.7504], ["C", "2i", 0.1328, 0.5178, 0.7257], ["C", "2i", 0.138, 0.9032, 0.9193], ["C", "2i", 0.176, 0.3923, 0.3557], ["C", "2i", 0.1937, 0.2458, 0.3353], ["C", "2i", 0.1745, 0.0496, 0.913], ["C", "2i", 0.2796, 0.684, 0.7965], ["C", "2i", 0.2928, 0.7911, 0.8557], ["C", "2i", 0.3516, 0.109, 0.8186], ["C", "2i", 0.319, 0.7682, 0.3628], ["C", "2i", 0.4022, 0.1123, 0.6742], ["C", "2i", 0.3682, 0.7705, 0.2194], ["C", "2i", 0.468, 0.1694, 0.87], ["C", "2i", 0.435, 0.8264, 0.4158], ["H", "2i", -0.0073, 0.6245, 0.3422], ["H", "2i", 0.0674, 0.1023, 0.2689], ["H", "2i", 0.0615, 0.2578, 0.9835], ["H", "2i", 0.2637, 0.427, 0.7454], ["H", "2i", 0.1917, 0.7213, 0.4338], ["H", "2i", 0.3191, 0.1515, 0.3618], ["H", "2i", 0.2865, 0.4124, 0.3991], ["H", "2i", 0.3104, 0.0691, 0.6321], ["H", "2i", 0.2792, 0.7256, 0.1768], ["H", "2i", 0.4168, 0.6007, 0.7742], ["H", "2i", 0.4288, 0.1677, 0.9817], ["H", "2i", 0.3983, 0.8235, 0.5278], ["H", "2i", 0.4419, 0.7899, 0.8635]], "relaxed_in": "r²SCAN+rVV10", "starting_structure": "a measured one from the Crystallography Open Database"}, "ground_state": {"method": "r²SCAN+rVV10", "program": "our DFT code", "energy_above_hull_meV_per_atom": 171, "magnetic_order": "none"}, "notes_on_the_results": {"notes": ["The basins leave out 6% of the cell, where the density is under 0.001 electrons per bohr³.", "The remaining notes are on the crystal's structure and ground state.", "Its volume ends 6% smaller than in the measured structure from which it began. The calculation leaves out thermal and zero-point expansion."]}, "run_times": {"this_property": ["Our DFT code, r²SCAN+rVV10 single point with Bader charges (60 atoms, 80 k-points): 27 s on 16 vCPUs (AMD EPYC)."]}}